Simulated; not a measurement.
{"formula": "NiSnBr6", "space_group": "P-31c", "property": "band gap", "method": {"name": "HSE06, without phonons or spin–orbit coupling, but for the values that name the coupling", "program": "dft", "known_error": "In our tests on 44 magnetic insulators of 3d metals, HSE06 missed the measured gap, mostly an edge of absorption, by 0.7 eV on average, and was usually too wide."}, "notes": ["HSE06's band edges were sought on its k-mesh, at points where the ground state's bands lie at or near their edges, and where its own levels pointed to a narrower gap. So a place that symmetry doesn't fix is usually taken from those bands, and is only rough.", "Excitations within a partly filled d shell can absorb light far below this gap.", "That is with the moments along c, and is only an estimate, since a magnet's band edges may be other states in the two methods.", "Coordinates of k are in the reciprocal axes of the conventional cell.", "The remaining notes are on the crystal's structure and ground state.", "r²SCAN+U+rVV10 can choose the wrong magnetic order, or give one to a crystal that really has none."], "structure": {"cell": {"a": 6.502, "c": 12.394}, "sites": [["Ni", "2a", 0, 0, 0.25], ["Sn", "2c", "1/3", "2/3", 0.25], ["Br", "12i", 0.0118, 0.3261, 0.1296]], "relaxed_in": "r²SCAN+U+rVV10 (U = 2.4 eV on Ni)", "starting_structure": "a calculated one, made by putting other elements into a structure from the Materials Project or the Crystallography Open Database and relaxing it with the learned potential PET-OMat"}, "values": {"band_gap_eV": 2.98, "gap_type": "indirect, but nearly direct", "valence_top_at": "near k = (0.09, 0.09, 0.06)", "conduction_bottom_at": "Γ", "least_direct_gap_eV": 2.99, "least_direct_gap_at": "Γ", "band_gap_with_spin_orbit_eV": 2.87, "sizes_of_the_largest_moments_within_atomic_spheres_μB": {"Ni": 1.64}}, "ground_state": {"method": "r²SCAN+U+rVV10", "program": "dft", "energy_above_hull_meV_per_atom": 0, "band_gap_eV": 2.3, "band_gap_with_spin_orbit_eV": 2.19, "magnetic_order": "antiferromagnetic"}, "notes_on_the_results": {"notes": ["At their nearest, the two edges' k-points lie 0.17 Å⁻¹ apart.", "The gap with spin–orbit coupling is HSE06's, less the 0.11 eV that the coupling takes from the gap in r²SCAN+U+rVV10 on this structure."]}, "run_times": {"this_property": ["HSE06 single point with band energies (16 atoms, 32 k-points, bands at 4 k-points, spin-polarised): 3.0 min on 16 vCPUs (Intel Xeon)."]}}